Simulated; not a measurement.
{"formula": "Li6FeH8", "space_group": "Fm-3m", "property": "band gap", "method": {"name": "HSE06, without phonons or spin–orbit coupling, but for the values that name the coupling", "program": "dft", "known_error": "In our tests on eight compounds of Cr, Fe, Co or Ni without moments, HSE06's gap was always wider than the measured one, by 0.5 to 2.3 eV, about as much as it lay above plain r²SCAN's."}, "notes": ["If this gap lies between the filled and the empty d levels of Fe, HSE06 may overstate it, since in pyrite it sets such levels over 1 eV farther apart than GW does (Zhang and Jiang, 2021, Front. Chem. 9, 747972)."], "structure": {"cell": {"a": 7.796}, "sites": [["Li", "24d", 0, 0.25, 0.25], ["Fe", "4a", 0, 0, 0], ["H", "8c", 0.25, 0.25, 0.25], ["H", "24e", 0.2099, 0, 0]], "relaxed_in": "r²SCAN", "starting_structure": "a calculated one, made by putting other elements into a structure from the Materials Project or the Crystallography Open Database and relaxing it with the learned potential PET-OMat"}, "values": {"band_gap_eV": 3.11, "gap_type": "direct", "valence_top_at": "X", "conduction_bottom_at": "X", "least_direct_gap_eV": 3.11, "band_gap_with_spin_orbit_eV": 3.11}, "ground_state": {"method": "r²SCAN", "program": "dft", "energy_above_hull_meV_per_atom": 21, "band_gap_eV": 1.26, "magnetic_order": "none"}, "notes_on_the_results": {"notes": ["Spin–orbit coupling doesn't change the gap in r²SCAN on this structure, and so is taken not to change HSE06's."]}, "run_times": {"this_property": ["HSE06 single point with band energies (15 atoms, 5×5×5 k-mesh, bands at 3 k-points): 14 s on 16 vCPUs (AMD EPYC).", "r²SCAN+SOC single point with band energies (15 atoms, 4×4×4 k-mesh, with a search for the band edges over many further k-points): 3 s on 16 vCPUs (AMD EPYC).", "Together these used 4.5 vCPU-minutes.", "Of these, the runs added for a study of the band edges with spin–orbit coupling (methods run: r²SCAN+SOC) used 48 vCPU-seconds.", "A calculation may also rest on runs that weren't added for it."]}}